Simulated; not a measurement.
{"material": "amorphous SiO₂/largely crystalline HfO₂ with an oxide layer of 75% Ca and 25% Nb", "family": "dipole layers between amorphous silica and largely crystalline hafnia", "design": {"dopant": "Nb", "codopant": "Ca", "share": 75}, "added_cations_1e14_per_cm2": {"Ca": 5.44, "Nb": 1.81}, "method": "Learned potentials made this structure. NEP89 quenched the two films, and PET-MAD relaxed them, and then, with every mass set to 25 u, melted the middle of the stack at 5000 K, held it at 3200 K for 4.5 ps, cooled it to 1400 K in 9 ps and then to 100 K, and relaxed it. r²SCAN at 500 eV (PAW, Γ point, dipole correction) then relaxed it for up to 12 steps, towards 0.12 eV/Å. Atoms tagged 0 stayed where the potentials put them, and those tagged 2 moved as one body. The undoped stacks' and crystalline oxides' values were calculated beforehand in the DFT code, with the same PAW files. A threshold shift is the vacuum step of a blank, which is the same stack with a layer of HfO₂, less this stack's.", "check_against_measurements": "This method missed its check: for six elements, differences between mean shifts were 0.32 V off, where 0.25 was allowed and predicting no change gives 0.44. That supports a large change's direction, and not its size. The other quantities are unchecked. No measured shift was compared for Ca. No measured shift was compared for Nb.", "limits": "There is no silicon channel, gate metal or fixed charge, and the layer was put at the interface by hand. The potentials have no explicit long-range electrostatics. PET-MAD's energies favour large dipoles more than r²SCAN's do, so it probably exaggerates differences between layers. The slab's free faces can set its gap. The melt's height is fixed by an assumed volume for each oxide, which the added thickness mostly repeats.", "note": "This is one small glass. Its step scatters from glass to glass by 0.6 to 1.2 V, depending on the layer, so only the mean of many is a prediction. A state's shares are as the DFT code divides it among the atoms, and another division would give other shares.", "zero_of_the_shifts": "The blank only adds HfO₂ to HfO₂, which should shift nothing, yet its vacuum step lies 0.26 ± 0.05 V from that of the stack with no layer, for an unknown cause. So the zero of these shifts is unsure by about that much, and those from the blank were mostly more negative than the measured ones.", "threshold_shift_of_all_cells_V": {"mean": -0.777, "standard_error": 0.077, "cells": 128, "mean_from_the_stack_with_no_layer": -0.513}, "r2SCAN": {"vacuum_step_hafnia_less_silica_eV": -0.632, "slab_gap_eV": 3.555, "highest_filled_state_shares": {"O": 0.94, "Si": 0.0, "Hf": 0.06, "Ca": 0.0, "Nb": 0.0}, "lowest_empty_state_shares": {"O": 0.33, "Si": 0.01, "Hf": 0.05, "Ca": 0.01, "Nb": 0.6}, "threshold_shift_V": -0.658, "largest_force_left_eV_per_angstrom": 0.071, "dopants": {"Ca": {"effective_coordination_number": 5.02, "oxygen_bond_angstrom": 2.32, "share_of_its_oxygens_on_Si": 0.4, "share_of_its_oxygens_on_Hf": 0.56}, "Nb": {"effective_coordination_number": 4.46, "oxygen_bond_angstrom": 1.903, "share_of_its_oxygens_on_Si": 0.3, "share_of_its_oxygens_on_Hf": 0.4}}, "Si_O_Si_bridges": 43, "oxygens_on_one_Si": 10, "O_O_bonds": 0}, "structure_from_the_learned_potentials": {"cell_angstrom": [10.5, 10.5, 29.0], "elements": "O Si O Si O O O Si Si Si Si O O O O O O O Si O O O O O O O O Si Si O O O Si Si Si Si O O O O O Si O Si Si O O Si O O O Si Si Si O O Si O O O O O O O O O O Si Si O O Si O O O Hf Hf O O O O Hf Hf O O Hf O O O Hf Hf O Hf O O O O O O Hf Hf Hf O Hf Hf O O O O O O O O O Hf Hf Hf O O O O Hf Hf O O O Hf O O Hf O Hf Hf O Hf O O O O Hf O O O O O O O O Ca Ca O Ca O Ca Ca Nb O O Ca O O Nb O", "tags": "0001110010001000011100110010001011000011000011100001111111001111101111101221112211222212211111211122221112111111111222212222221111212121221222221111111111111111111", "positions_angstrom": [[5.39, 8.342, 5.853], [2.246, 3.444, 5.937], [2.34, 6.485, 7.921], [2.218, 0.934, 10.839], [9.107, 5.184, 10.734], [6.447, 1.303, 12.713], [1.194, 2.421, 5.22], [0.856, 8.887, 6.436], [7.709, 4.472, 10.176], [4.861, 2.137, 6.552], [2.404, 6.354, 6.292], [0.125, 1.775, 7.545], [1.306, 10.326, 11.64], [1.341, 10.381, 5.998], [5.27, 7.155, 8.169], [6.27, 3.005, 6.564], [5.158, 4.375, 8.412], [3.324, 3.697, 10.141], [5.748, 0.632, 14.122], [3.308, 8.688, 12.359], [3.773, 2.955, 5.645], [7.704, 4.504, 8.448], [9.504, 9.405, 10.385], [1.669, 1.908, 15.137], [3.962, 6.274, 5.924], [1.108, 8.76, 8.033], [2.596, 8.117, 9.994], [6.443, 4.4, 7.417], [5.823, 9.786, 6.467], [7.312, 9.922, 5.878], [7.334, 0.381, 10.355], [1.628, 7.661, 5.697], [3.258, 2.016, 15.528], [4.323, 4.51, 14.194], [0.986, 2.712, 8.525], [5.941, 8.342, 9.025], [6.418, 5.698, 6.424], [5.719, 9.681, 8.096], [3.554, 0.075, 10.526], [0.738, 7.871, 12.413], [4.353, 1.982, 8.103], [0.433, 1.247, 6.041], [5.031, 0.62, 5.994], [8.786, 10.09, 6.431], [1.757, 9.095, 12.662], [5.179, 8.484, 10.448], [5.7, 9.527, 14.061], [1.553, 7.498, 8.935], [9.752, 8.802, 6.168], [9.444, 0.815, 5.579], [1.853, 4.984, 5.602], [2.589, 3.764, 11.594], [0.136, 5.094, 10.266], [3.704, 8.963, 10.781], [8.23, 5.31, 14.797], [2.236, 2.161, 11.932], [6.767, 1.723, 11.128], [5.438, 2.3, 10.398], [0.121, 3.906, 9.172], [8.699, 10.322, 8.046], [7.507, 8.356, 9.348], [6.532, 5.233, 10.883], [3.636, 3.636, 15.449], [0.467, 6.598, 9.715], [1.554, 1.591, 9.556], [2.088, 3.343, 7.536], [1.216, 4.623, 11.393], [8.226, 9.829, 9.493], [4.587, 3.113, 9.276], [7.858, 2.912, 10.842], [5.762, 3.911, 13.841], [5.295, 6.881, 6.567], [8.032, 7.72, 12.715], [7.765, 0.672, 23.776], [7.437, 9.422, 21.963], [4.738, 5.643, 19.64], [7.368, 0.803, 17.508], [0.858, 7.742, 20.06], [10.206, 0.677, 23.725], [4.908, 9.428, 21.767], [2.291, 8.212, 16.278], [1.984, 7.697, 18.217], [1.074, 4.172, 22.252], [2.514, 4.171, 23.778], [4.955, 7.676, 23.725], [8.91, 5.922, 23.352], [3.75, 3.889, 19.277], [7.765, 4.172, 23.78], [2.187, 2.422, 21.964], [2.127, 0.586, 18.495], [7.222, 7.504, 18.261], [8.774, 4.282, 19.931], [7.538, 4.08, 18.532], [7.868, 7.71, 16.441], [2.515, 0.671, 23.778], [8.711, 0.147, 18.73], [9.408, 10.013, 13.171], [0.916, 0.425, 20.11], [7.437, 2.423, 21.965], [3.659, 5.921, 23.353], [3.66, 9.42, 23.352], [6.324, 4.173, 22.253], [0.509, 6.384, 17.789], [10.045, 5.846, 19.632], [10.012, 9.488, 19.665], [2.187, 9.422, 21.963], [6.153, 5.709, 18.21], [5.755, 7.677, 19.961], [8.493, 2.667, 17.088], [3.644, 0.888, 19.763], [0.983, 2.102, 17.766], [3.332, 6.319, 18.466], [3.44, 1.341, 16.987], [0.983, 4.59, 20.015], [4.941, 2.377, 19.709], [1.074, 0.672, 22.252], [8.911, 2.422, 23.353], [10.206, 4.177, 23.722], [10.16, 2.429, 21.768], [8.585, 5.704, 17.879], [7.765, 7.672, 23.777], [1.075, 7.672, 22.25], [8.91, 9.422, 23.352], [2.514, 7.67, 23.776], [10.159, 9.431, 21.766], [10.158, 5.931, 21.766], [4.984, 9.599, 19.638], [0.098, 4.307, 16.301], [8.745, 7.8, 19.5], [9.4, 6.138, 16.062], [2.187, 5.92, 21.963], [0.612, 9.3, 15.803], [6.324, 7.672, 22.252], [6.17, 0.66, 20.15], [6.324, 0.671, 22.251], [10.079, 7.828, 15.127], [7.437, 5.921, 21.966], [10.206, 7.677, 23.722], [3.276, 9.224, 18.694], [3.66, 2.421, 23.354], [4.909, 2.428, 21.769], [4.955, 4.176, 23.725], [4.956, 0.674, 23.724], [4.908, 5.931, 21.768], [6.284, 9.49, 17.984], [0.734, 9.502, 17.921], [9.633, 2.571, 14.462], [3.339, 4.318, 12.865], [1.916, 4.314, 18.008], [7.908, 9.149, 14.759], [4.269, 1.266, 14.436], [3.987, 8.184, 14.762], [6.26, 2.358, 18.138], [7.548, 3.156, 14.806], [0.433, 1.293, 13.377], [9.468, 8.584, 12.091], [6.142, 4.096, 20.157], [9.806, 0.317, 15.945], [6.708, 5.845, 13.028], [1.702, 9.739, 14.117], [6.808, 0.919, 15.396], [10.331, 2.463, 16.212], [4.502, 6.1, 14.395]]}, "structure_after_r2SCAN": {"cell_angstrom": [10.5, 10.5, 29.0], "elements": "O Si O Si O O O Si Si Si Si O O O O O O O Si O O O O O O O O Si Si O O O Si Si Si Si O O O O O Si O Si Si O O Si O O O Si Si Si O O Si O O O O O O O O O O Si Si O O Si O O O Hf Hf O O O O Hf Hf O O Hf O O O Hf Hf O Hf O O O O O O Hf Hf Hf O Hf Hf O O O O O O O O O Hf Hf Hf O O O O Hf Hf O O O Hf O O Hf O Hf Hf O Hf O O O O Hf O O O O O O O O Ca Ca O Ca O Ca Ca Nb O O Ca O O Nb O", "tags": "0001110010001000011100110010001011000011000011100001111111001111101111101221112211222212211111211122221112111111111222212222221111212121221222221111111111111111111", "positions_angstrom": [[5.39, 8.342, 5.853], [2.246, 3.444, 5.937], [2.34, 6.485, 7.921], [2.29, 1.014, 10.823], [9.122, 5.21, 10.737], [6.525, 1.506, 12.691], [1.194, 2.421, 5.22], [0.856, 8.887, 6.436], [7.718, 4.537, 10.156], [4.861, 2.137, 6.552], [2.404, 6.354, 6.292], [0.125, 1.775, 7.545], [1.329, 10.445, 11.587], [1.341, 10.381, 5.998], [5.27, 7.155, 8.169], [6.27, 3.005, 6.564], [5.158, 4.375, 8.412], [3.329, 3.762, 10.092], [5.802, 0.99, 14.13], [3.354, 8.828, 12.339], [3.773, 2.955, 5.645], [7.704, 4.504, 8.448], [9.539, 9.441, 10.354], [1.795, 2.404, 15.012], [3.962, 6.274, 5.924], [1.108, 8.76, 8.033], [2.606, 8.134, 9.982], [6.443, 4.4, 7.417], [5.823, 9.786, 6.467], [7.312, 9.922, 5.878], [7.35, 0.426, 10.351], [1.628, 7.661, 5.697], [3.362, 2.465, 15.436], [4.434, 4.821, 14.041], [0.986, 2.712, 8.525], [5.941, 8.342, 9.025], [6.418, 5.698, 6.424], [5.719, 9.681, 8.096], [3.583, 0.116, 10.449], [0.791, 8.078, 12.476], [4.353, 1.982, 8.103], [0.433, 1.247, 6.041], [5.031, 0.62, 5.994], [8.786, 10.09, 6.431], [1.823, 9.289, 12.66], [5.182, 8.497, 10.444], [5.748, 9.89, 14.126], [1.553, 7.498, 8.935], [9.752, 8.802, 6.168], [9.444, 0.815, 5.579], [1.853, 4.984, 5.602], [2.645, 3.847, 11.566], [0.143, 5.094, 10.269], [3.709, 9.009, 10.743], [8.285, 5.706, 14.702], [2.384, 2.234, 11.914], [6.797, 1.799, 11.09], [5.435, 2.336, 10.392], [0.121, 3.906, 9.172], [8.699, 10.322, 8.046], [7.505, 8.379, 9.351], [6.556, 5.354, 10.818], [3.773, 4.072, 15.372], [0.486, 6.592, 9.718], [1.573, 1.641, 9.564], [2.088, 3.343, 7.536], [1.218, 4.619, 11.395], [8.234, 9.848, 9.502], [4.583, 3.125, 9.265], [7.869, 2.975, 10.761], [5.867, 4.207, 13.708], [5.295, 6.881, 6.567], [8.039, 8.06, 12.735], [7.895, 1.237, 23.591], [7.567, 9.987, 21.777], [4.874, 6.186, 19.475], [7.299, 1.308, 17.56], [0.981, 8.282, 19.903], [10.336, 1.242, 23.54], [5.038, 9.993, 21.581], [2.426, 8.606, 16.161], [2.109, 8.185, 18.111], [1.205, 4.737, 22.066], [2.644, 4.736, 23.593], [5.086, 8.242, 23.539], [9.041, 6.487, 23.166], [3.832, 4.455, 19.117], [7.895, 4.737, 23.595], [2.318, 2.987, 21.778], [2.237, 1.091, 18.371], [7.34, 8.019, 18.123], [8.866, 4.808, 19.796], [7.654, 4.596, 18.375], [7.967, 8.165, 16.302], [2.645, 1.236, 23.592], [8.821, 0.59, 18.502], [9.414, 10.398, 13.03], [1.002, 0.977, 19.939], [7.567, 2.988, 21.779], [3.79, 6.486, 23.167], [3.79, 9.986, 23.166], [6.455, 4.738, 22.068], [0.61, 6.923, 17.61], [10.143, 6.359, 19.465], [10.133, 10.0, 19.499], [2.317, 9.987, 21.778], [6.274, 6.248, 18.042], [5.879, 8.211, 19.811], [8.61, 3.078, 16.989], [3.754, 1.401, 19.65], [1.119, 2.619, 17.619], [3.477, 6.841, 18.29], [3.577, 1.818, 16.902], [1.102, 5.136, 19.822], [4.991, 2.948, 19.518], [1.204, 1.237, 22.067], [9.041, 2.988, 23.168], [10.336, 4.742, 23.536], [10.29, 2.994, 21.582], [8.708, 6.198, 17.737], [7.896, 8.237, 23.592], [1.205, 8.237, 22.064], [9.04, 9.987, 23.167], [2.645, 8.236, 23.59], [10.289, 9.996, 21.581], [10.289, 6.496, 21.581], [5.075, 10.121, 19.469], [0.186, 4.784, 16.151], [8.876, 8.31, 19.348], [9.474, 6.586, 15.901], [2.317, 6.486, 21.778], [0.74, 9.665, 15.701], [6.455, 8.237, 22.066], [6.333, 1.219, 19.81], [6.454, 1.236, 22.066], [10.123, 8.286, 14.947], [7.568, 6.486, 21.78], [10.336, 8.242, 23.537], [3.382, 9.741, 18.543], [3.79, 2.986, 23.168], [5.04, 2.993, 21.584], [5.085, 4.741, 23.539], [5.086, 1.239, 23.538], [5.039, 6.496, 21.583], [6.339, 9.941, 17.81], [0.862, 9.998, 17.779], [9.741, 3.023, 14.332], [3.415, 4.507, 12.769], [2.028, 4.855, 17.806], [7.993, 9.676, 14.732], [4.35, 1.682, 14.362], [4.132, 8.464, 14.72], [6.273, 3.002, 17.924], [7.644, 3.539, 14.742], [0.492, 1.569, 13.375], [9.527, 8.844, 12.15], [6.244, 4.634, 19.979], [10.12, 0.788, 15.663], [6.763, 6.164, 12.897], [1.838, 10.083, 14.04], [6.872, 1.33, 15.388], [10.442, 2.928, 16.084], [4.616, 6.416, 14.155]]}, "run_times": ["melt and quench of 2 cells with the learned potential PET-MAD, 64 runs (163 atoms): 3,437 to 7,328 s each on 4 vCPUs (AMD EPYC).", "r²SCAN relaxation, 128 runs (163 atoms): 124 to 927 s each on 16 vCPUs (AMD EPYC, Intel Xeon).", "HSE06 single point, 4 runs (163 atoms): 582 to 1,084 s each on 16 vCPUs (AMD EPYC, Intel Xeon)."]}